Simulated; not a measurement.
{"film": "amorphous silicon oxycarbide with 9% C and no H", "guest": "In", "charge": "+1", "method": "Plane-wave PAW DFT in our DFT code, at Γ, in fixed periodic cells with one added atom of the guest. Many starts were proposed by a learned potential, and r²SCAN found every structure here, with a cutoff of 330 eV, coarse grids and a held total spin. Energies are single points at those structures, with a free spin and the program's search for lower electronic states, in r²SCAN, r²SCAN+rVV10 and PBEsol at 570 eV, and in HSE06 and DD-PBE0 at 510 eV. (The cutoffs are smooth, and the program's warnings quote their upper ends, 10% higher.) Another method may prefer another site, spin or path than r²SCAN's. DD-PBE0 is PBE0 with 1/ε∞ of exact exchange, here 0.39. A full shell with a wide gap was tested for a magnetic state only in r²SCAN. There is no spin–orbit coupling, and no thermal or zero-point term. A cell's highest filled and lowest empty Kohn–Sham levels are given where they lie at the guest, shifted for its images, which can put them outside the gap.", "cells": "The film is modelled by 5 periodic cells, with no surface, which were chosen from 12 for a low energy and a wide gap. Each was built from chosen groups, with no dangling bond, by Wooten, Winer and Weaire's bond switching on our own rough springs, at a chosen 2.3 g/cm³, so its chemistry is assumed, and a deposited film has more defects. The learned potential PET-MAD-S 1.6 then relaxed each, with or without a brief anneal, and kept whichever of 50 or more local disturbances lowered it, and r²SCAN+rVV10 relaxed it to zero stress. This record uses 3 of them.", "check_against_measurements": "This film and charge haven't been checked. In the method's main check, which it missed, singly charged ions' barriers in SiO₂ and As₂Se₃ were about a quarter too low. Six looser comparisons were from 56% too low to 31% too high, and four disputed or doubtful measurements were missed by factors of 2 to 9.", "known_errors": "Cells' barriers scatter by a median 21% of their mean. A missed chain leaves a barrier too high, and a missed site too low. Searched twice as hard from another seed, 11 barriers under 2.8 eV moved by a mean of 7% (37% at worst). Higher ones are usually too high: 11 moved by a mean of 12% (39% at worst), mostly downwards. The RPA, at r²SCAN's structures, differed from 113 full shells' barriers by a mean of 4%, and VASP's r²SCAN from 14 barriers by 1%. In cells four times as large, 9 barriers at charge +1 moved by a mean of 1.4%, and 3 other saddles weren't found again. Real films have rarer and deeper traps, and other defects, than a few small cells do.", "film_alone": {"atoms_in_a_cell": {"Si": 42, "C": 10, "O": 64}, "density_g_per_cm3": 2.38, "r²SCAN_permittivity_at_Γ_as_a_median_of_three_cells": {"static": 4.67, "optical": 2.57}, "gap_at_Γ_eV": {"r²SCAN": 5.34, "r²SCAN+rVV10": 5.29, "PBEsol": 4.69, "HSE06": 6.15, "DD-PBE0": 8.11}}, "definitions": "A cell's barrier is the highest top on the lowest chain of hops found that takes the guest from its lowest site to a site at least 10 Å away, and counts from the lowest site. The search, in r²SCAN, pulled the guest from the low sites in many directions, ran elastic bands between some of them, converged the saddles that mattered, and relaxed to both sides of each. The other methods were run only at the first site and r²SCAN's one or two highest tops, so they can miss their own highest. It's that atom's own barrier, with no field and no other defect. The charge is the whole cell's, and the barrier has no correction for its images. The film's strain energy is that of its atoms as they stand, with the guest taken away, over the untouched film. Its lasting change compares the last site with the first, each emptied and relaxed. Two of the film's atoms count as bonded up to 0.33 Å over their covalent radii's sum, unless both are Si, Ge, B or P and they share two or more N, O or C neighbours. A bond is listed as broken or made only if their distance also changes by over 0.5 Å, and a metal's contacts with metals, Si or Ge aren't listed.", "this_charge's_mean_energy_over_the_stablest_at_mid-gap_eV": {"r²SCAN": 0.0, "HSE06": 0.0}, "mean_barrier_eV": {"r²SCAN": 1.43, "r²SCAN+rVV10": 1.42, "PBEsol": 1.27, "HSE06": 1.49, "DD-PBE0": 1.49}, "methods_spread_percent_of_r²SCAN's": 15, "methods_agree_on_the_cells'_order": true, "rates": {"about": "log₁₀ of the rate a second of such a move, from each method's mean barrier, with an assumed prefactor of 10¹³ a second, no field, and the film and the charge unchanged. An error of 0.2 eV is 1.5 powers of ten at 400 °C.", "100 °C": {"r²SCAN": -6.3, "r²SCAN+rVV10": -6.2, "PBEsol": -4.2, "HSE06": -7.1, "DD-PBE0": -7.1, "r²SCAN's_slowest_and_fastest_cells": [-30.0, 7.4]}, "400 °C": {"r²SCAN": 2.3, "r²SCAN+rVV10": 2.4, "PBEsol": 3.5, "HSE06": 1.8, "DD-PBE0": 1.8, "r²SCAN's_slowest_and_fastest_cells": [-10.9, 9.9]}}, "by_cell": {"cell 1": {"search": "14 paths that a learned potential proposed, 639 pulls and 5 bands met 42 sites and 22 converged saddles, in 17,849 force calls, of which the last 9,160 gained little or nothing.", "barrier_eV": {"r²SCAN": 3.19, "r²SCAN+rVV10": 3.1, "PBEsol": 2.75, "HSE06": 3.44, "DD-PBE0": 3.47}, "r²SCAN": {"lowest_site": {"film's_bonds_changed": "none", "neighbours_Å": "none (the nearest is O at 2.78)", "guest's_Bader_charge_e": 0.92, "cell's_moment_μB": 0, "lowest_empty_level": {"over_the_film's_valence_edge_eV": 4.37, "share_on_the_guest": 0.61}, "film's_strain_energy_eV": 0.23, "atoms_within_3.6_Å_of_the_guest_xyz": "O -1.50 -0.05 -2.34; O 2.60 0.63 -1.13; O -1.03 -2.33 -1.40; O -2.74 1.09 -0.55; O 1.69 -1.42 -2.23; O -0.63 -3.01 0.98; Si -1.51 -1.61 -2.75"}, "highest_top": {"distance_from_the_lowest_site_Å": 11.1, "film's_bonds_changed_since_then": "none", "neighbours_Å": "O 2.32, O 2.34, O 2.40, Si 2.69", "guest's_Bader_charge_e": 0.89, "cell's_moment_μB": 0, "highest_filled_level": {"over_the_film's_valence_edge_eV": 0.74, "share_on_the_guest": 0.43}, "lowest_empty_level": {"over_the_film's_valence_edge_eV": 3.73, "share_on_the_guest": 0.25}, "film's_strain_energy_eV": 1.42, "atoms_within_3.6_Å_of_the_guest_xyz": "O 0.98 0.42 -2.06; O -1.66 1.57 0.47; O -1.85 -0.98 -1.18; Si -0.17 -1.72 2.06; O 1.41 -1.73 1.51; O 2.71 -0.06 -0.15; C -2.15 -1.16 1.50; Si 2.43 0.86 -1.43; Si -2.64 0.64 1.44; Si 0.01 1.48 -2.87; Si 2.85 -1.13 1.05; Si -2.72 -1.90 -0.06; Si -1.97 2.54 -0.83; O -0.05 -0.60 3.28; C -0.40 2.92 -1.72; Si -2.53 -0.03 -2.38; O 2.34 2.38 -0.99; O -1.26 0.54 -3.27"}, "hops": [{"top_eV": 0.28, "neighbours_at_the_top_Å": "none (the nearest is O at 2.86)", "next_site_eV": 0.1, "neighbours_there_Å": "none (the nearest is O at 2.71)", "guest_moves_Å": 5.6, "film's_largest_move_Å": 0.1, "lesser_sites_passed": 2}, {"top_eV": 0.33, "neighbours_at_the_top_Å": "none (the nearest is O at 2.72)", "next_site_eV": 0.08, "neighbours_there_Å": "O 2.58", "guest_moves_Å": 3.7, "film's_largest_move_Å": 0.1}, {"top_eV": 3.19, "neighbours_at_the_top_Å": "O 2.32, O 2.34, O 2.40, Si 2.69", "next_site_eV": 0.27, "neighbours_there_Å": "O 2.63", "guest_moves_Å": 7.7, "film's_largest_move_Å": 0.1}], "film's_bonds_changed_at_the_end": "none", "lasting_change_in_the_film_eV": 0.0}}, "cell 2": {"search": "151 pulls and 9 bands met 19 sites and 10 converged saddles, in 4,482 force calls, of which the last 3,607 gained little or nothing.", "barrier_eV": {"r²SCAN": 0.42, "r²SCAN+rVV10": 0.44, "PBEsol": 0.41, "HSE06": 0.36, "DD-PBE0": 0.37}, "r²SCAN": {"lowest_site": {"film's_bonds_changed": "none", "neighbours_Å": "O 2.54", "guest's_Bader_charge_e": 0.9, "cell's_moment_μB": 0, "lowest_empty_level": {"over_the_film's_valence_edge_eV": 4.04, "share_on_the_guest": 0.64}, "film's_strain_energy_eV": 0.29, "atoms_within_3.6_Å_of_the_guest_xyz": "O 0.65 0.80 2.32; O -1.19 -2.06 1.29; O 2.75 -0.05 1.25; O -2.74 -0.04 1.33; Si 2.24 0.42 2.72"}, "highest_top": {"distance_from_the_lowest_site_Å": 10.4, "film's_bonds_changed_since_then": "none", "neighbours_Å": "O 2.60", "guest's_Bader_charge_e": 0.92, "cell's_moment_μB": 0, "lowest_empty_level": {"over_the_film's_valence_edge_eV": 3.38, "share_on_the_guest": 0.78}, "film's_strain_energy_eV": 0.27, "atoms_within_3.6_Å_of_the_guest_xyz": "O 2.48 -0.40 0.68; O 2.33 -0.01 -1.76; Si 2.97 -1.09 -0.71; O 2.13 -2.48 -0.65"}, "hops": [{"top_eV": 0.38, "neighbours_at_the_top_Å": "O 2.63", "next_site_eV": 0.32, "neighbours_there_Å": "O 2.64", "guest_moves_Å": 5.8, "film's_largest_move_Å": 0.3, "lesser_sites_passed": 2}, {"top_eV": 0.38, "neighbours_at_the_top_Å": "none (the nearest is O at 2.72)", "next_site_eV": 0.16, "neighbours_there_Å": "O 2.66", "guest_moves_Å": 3.6, "film's_largest_move_Å": 0.1}, {"top_eV": 0.42, "neighbours_at_the_top_Å": "O 2.60", "next_site_eV": 0.0, "neighbours_there_Å": "O 2.54", "guest_moves_Å": 5.5, "film's_largest_move_Å": 0.1, "lesser_sites_passed": 1}], "film's_bonds_changed_at_the_end": "none", "lasting_change_in_the_film_eV": 0.0}}, "cell 3": {"search": "174 pulls and 4 bands met 18 sites and 3 converged saddles, in 3,972 force calls, of which the last 3,674 gained little or nothing.", "barrier_eV": {"r²SCAN": 0.69, "r²SCAN+rVV10": 0.71, "PBEsol": 0.63, "HSE06": 0.68, "DD-PBE0": 0.63}, "r²SCAN": {"lowest_site": {"film's_bonds_changed": "none", "neighbours_Å": "none (the nearest is O at 2.89)", "guest's_Bader_charge_e": 0.93, "cell's_moment_μB": 0, "film's_strain_energy_eV": 0.2, "atoms_within_3.6_Å_of_the_guest_xyz": "O 2.09 -0.39 -1.96; O -2.43 -0.12 -1.57; O -0.48 1.73 -2.43; O -1.13 -0.21 2.80; O -0.27 -1.13 -2.81; O 1.68 2.14 -1.41; O 1.77 2.31 1.18; O 0.91 -1.82 2.62; O -2.29 2.47 0.79; O 1.29 0.59 3.16; Si 0.30 -0.61 3.51; O -0.68 -3.29 1.23; Si -1.81 -0.59 -3.05"}, "highest_top": {"distance_from_the_lowest_site_Å": 2.3, "film's_bonds_changed_since_then": "none", "neighbours_Å": "O 2.50, O 2.61, O 2.67", "guest's_Bader_charge_e": 0.92, "cell's_moment_μB": 0, "highest_filled_level": {"over_the_film's_valence_edge_eV": -0.36, "share_on_the_guest": 0.54}, "lowest_empty_level": {"over_the_film's_valence_edge_eV": 4.14, "share_on_the_guest": 0.63}, "film's_strain_energy_eV": 0.32, "atoms_within_3.6_Å_of_the_guest_xyz": "O -0.60 1.09 -2.17; O 0.74 1.02 2.29; O 1.23 -2.26 0.72; O -1.88 1.41 1.84; O 0.39 -2.65 -1.58; Si 0.33 -3.31 -0.09; O -2.66 1.97 -0.56; Si -0.62 1.73 2.82; O 2.72 -0.67 2.05; Si -1.99 1.99 -2.06; Si 1.98 -2.10 2.12"}, "hops": [{"top_eV": 0.69, "neighbours_at_the_top_Å": "O 2.50, O 2.61, O 2.67", "next_site_eV": 0.14, "neighbours_there_Å": "O 2.50", "guest_moves_Å": 9.2, "film's_largest_move_Å": 0.1, "lesser_sites_passed": 3}, {"top_eV": 0.38, "neighbours_at_the_top_Å": "O 2.52", "next_site_eV": 0.0, "neighbours_there_Å": "none (the nearest is O at 2.89)", "guest_moves_Å": 3.9, "film's_largest_move_Å": 0.1}], "film's_bonds_changed_at_the_end": "none", "lasting_change_in_the_film_eV": 0.0}}}, "run_times": ["further relaxations at one charge, in r²SCAN at the searches' cutoff, in our DFT code, 3 runs (117 atoms): 745 to 1,037 s each on 8 vCPUs (AMD EPYC, Intel Xeon).", "a stretch of the search for hops, in r²SCAN at the searches' cutoff, in our DFT code, 4 runs (117 atoms): 2,639 to 6,696 s each on 16 vCPUs (AMD EPYC, Intel Xeon).", "searches for saddles and their ends with a learned potential, and not DFT, 2 runs (117 atoms): 359 to 388 s each on one shared H100.", "saddles from proposed paths, in r²SCAN at the searches' cutoff, in our DFT code (117 atoms): 2,865 s on 8 vCPUs (AMD EPYC).", "a stretch of the search for hops, in r²SCAN at the searches' cutoff, in our DFT code (117 atoms): 914 s on one H100.", "single points in r²SCAN, with the search for lower states, in our DFT code, 6 runs (116 to 117 atoms): 89 to 879 s each on 8 vCPUs (AMD EPYC, AMD EPYC 9755, Intel Xeon).", "single points in r²SCAN, then r²SCAN+rVV10, then PBEsol, with the search for lower states, in our DFT code, 7 runs (117 atoms): 64 to 231 s each on 8 vCPUs (AMD EPYC, AMD EPYC 9755, Intel Xeon).", "single points in HSE06, then DD-PBE0, with the search for lower states, in our DFT code, 7 runs (117 atoms): 15 to 23 s each on one H100.", "relaxations of the film with the guest taken out, in r²SCAN at the searches' cutoff, in our DFT code, 3 runs (116 atoms): 98 to 844 s each on 4 vCPUs (AMD EPYC, Intel Xeon)."]}